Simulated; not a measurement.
{"material": "amorphous SiO₂/largely crystalline HfO₂ with an oxide layer of 50% C and 50% Dy", "family": "dipole layers between amorphous silica and largely crystalline hafnia", "design": {"dopant": "Dy", "codopant": "C", "share": 50}, "added_cations_1e14_per_cm2": {"C": 3.63, "Dy": 3.63}, "method": "Learned potentials made this structure. NEP89 quenched the two films, and PET-MAD relaxed them, and then, with every mass set to 25 u, melted the middle of the stack at 5000 K, held it at 3200 K for 4.5 ps, cooled it to 1400 K in 9 ps and then to 100 K, and relaxed it. r²SCAN in our DFT code at 500 eV (PAW, Γ point, dipole correction) then relaxed it for up to 12 steps, towards 0.12 eV/Å. Atoms tagged 0 stayed where the potentials put them, and those tagged 2 moved as one body. The undoped stacks' and crystalline oxides' values were calculated beforehand in our DFT code, with the same PAW files. A threshold shift is the vacuum step of a blank, which is the same stack with a layer of HfO₂, less this stack's. The learned potential is poor for open 4f shells, so it melted Y in place of Dy, and only the DFT relaxation tells the two apart. There Dy is trivalent, with its 4f electrons held in the core, so their levels are left out of the gap. In trials with C alone, no chain of bonds joined the silica to the hafnia in 12 of 16 cells. The shift of such a cell is that of two separate faces with the oxide between them, and not of a bonded gate stack. About half of the carbon was free CO₂.", "check_against_measurements": "This method missed its check: for six elements, differences between mean shifts were 0.32 V off, where 0.25 was allowed and predicting no change gives 0.44. That supports a large change's direction, and not its size. The other quantities are unchecked. No measured shift was compared for C. Measured with Dy alone, in other stacks: about −0.25 V from a 1 nm cap, of which an unknown share reached the interface (Van Elshocht et al., Journal of Vacuum Science and Technology B 27, 209, 2009).", "limits": "There is no silicon channel, gate metal or fixed charge, and the layer was put at the interface by hand. The potentials have no explicit long-range electrostatics. PET-MAD's energies favour large dipoles more than r²SCAN's do, so it probably exaggerates differences between layers. The slab's free faces can set its gap. The melt's height is fixed by an assumed volume for each oxide, which the added thickness mostly repeats.", "note": "This is one small glass. Its step scatters from glass to glass by 0.6 to 1.2 V, depending on the layer, so only the mean of many is a prediction. A state's shares are as our DFT code divides it among the atoms, and another division would give other shares.", "caution": "Some of these results are doubtful; see the notes after them.", "zero_of_the_shifts": "The blank only adds HfO₂ to HfO₂, which should shift nothing, yet its vacuum step lies 0.26 ± 0.05 V from that of the stack with no layer, for an unknown cause. So the zero of these shifts is unsure by about that much, and those from the blank were mostly more negative than the measured ones.", "threshold_shift_of_all_cells_V": {"mean": -0.302, "standard_error": 0.087, "cells": 124, "mean_from_the_stack_with_no_layer": -0.033}, "r2SCAN": {"vacuum_step_hafnia_less_silica_eV": -1.37, "slab_gap_eV": 4.05, "highest_filled_state_shares": {"O": 0.94, "Si": 0.0, "Hf": 0.05, "C": 0.0, "Dy": 0.0}, "lowest_empty_state_shares": {"O": 0.41, "Si": 0.0, "Hf": 0.59, "C": 0.0, "Dy": 0.0}, "threshold_shift_V": -0.052, "largest_force_left_eV_per_angstrom": 0.077, "dopants": {"C": {"effective_coordination_number": 2.67, "oxygen_bond_angstrom": 1.249, "share_of_its_oxygens_on_Si": 0.27, "share_of_its_oxygens_on_Hf": 0.09}, "Dy": {"effective_coordination_number": 5.25, "oxygen_bond_angstrom": 2.234, "share_of_its_oxygens_on_Si": 0.35, "share_of_its_oxygens_on_Hf": 0.45}}, "Si_O_Si_bridges": 41, "oxygens_on_one_Si": 14, "O_O_bonds": 0}, "structure_from_the_learned_potentials": {"cell_angstrom": [10.5, 10.5, 30.0], "elements": "O O Si O O O O O O Si Si O Si Si Si O O O Si O O O Si O O O Si Si O O Si O O O Si O Si O O Si O O O O O Si O Si O Si Si O O Si Si Si O O O O O Si O O O O Si Si O O O O Hf Hf O Hf O O Hf O Hf O O Hf Hf O Hf O Hf O O O O O O Hf O O O O O Hf O Hf O O Hf Hf O O Hf O O O O O O O O O Hf O O O O Hf O O Hf Hf Hf O O Hf O Hf Hf O O O O O Hf O C O C Dy O O Dy O Dy O Dy O O O C O O O O O O C", "tags": "1000010001111101010001000001111010010001110111011001110010010001001010101112121211112221212222111111221111212121222121221211221211112222222211221111111111111111111111", "positions_angstrom": [[5.084, 4.16, 10.304], [2.27, 1.735, 8.535], [4.449, 5.534, 6.338], [8.019, 7.15, 5.345], [8.524, 3.012, 6.57], [0.146, 4.941, 10.639], [5.318, 6.712, 5.597], [0.569, 9.319, 8.785], [6.514, 10.289, 7.835], [2.93, 0.782, 9.686], [8.748, 2.796, 15.098], [6.041, 9.368, 10.081], [1.327, 9.298, 17.58], [1.587, 1.883, 11.935], [6.81, 8.898, 8.653], [1.869, 2.128, 17.171], [5.598, 1.404, 5.972], [8.354, 8.959, 9.25], [6.651, 0.181, 6.237], [6.735, 7.722, 7.543], [9.37, 0.597, 7.989], [2.818, 3.015, 11.961], [8.494, 4.187, 7.682], [1.124, 5.967, 8.461], [9.398, 8.479, 7.036], [2.342, 7.92, 7.314], [1.857, 1.486, 6.948], [9.849, 3.534, 10.352], [4.122, 1.773, 10.178], [6.962, 5.633, 16.851], [7.805, 2.339, 12.257], [7.057, 4.287, 8.383], [7.206, 2.286, 15.424], [2.818, 5.676, 6.244], [5.484, 4.293, 8.727], [0.063, 9.921, 16.79], [4.62, 2.615, 6.47], [8.17, 0.663, 5.8], [8.886, 5.684, 7.266], [6.417, 10.013, 11.57], [2.04, 0.598, 11.025], [6.472, 9.337, 16.423], [1.88, 10.378, 6.716], [8.901, 2.524, 13.499], [0.304, 2.426, 11.053], [1.534, 5.41, 9.925], [4.791, 5.529, 7.933], [5.88, 2.775, 14.495], [2.604, 4.213, 9.745], [1.972, 9.331, 7.949], [1.638, 6.504, 6.994], [8.389, 3.284, 11.067], [1.608, 10.278, 18.883], [8.495, 5.349, 16.992], [9.27, 1.555, 6.666], [6.573, 7.714, 5.923], [3.223, 8.117, 12.107], [0.367, 1.914, 6.389], [4.869, 4.063, 5.738], [7.477, 0.813, 11.681], [4.868, 2.918, 8.072], [9.285, 6.987, 6.384], [3.149, 9.836, 8.941], [9.039, 4.254, 15.814], [9.59, 3.572, 8.71], [6.321, 9.27, 5.451], [3.693, 3.314, 10.599], [9.541, 9.507, 8.292], [1.319, 1.45, 13.446], [3.066, 2.214, 6.15], [5.113, 3.958, 15.178], [0.346, 6.641, 5.992], [1.05, 3.964, 20.635], [8.444, 1.533, 20.283], [10.194, 5.628, 20.956], [3.07, 0.634, 23.118], [6.725, 0.486, 21.034], [8.319, 9.726, 22.639], [4.954, 3.693, 20.531], [6.568, 7.321, 24.652], [1.594, 9.237, 20.626], [0.882, 4.779, 18.766], [4.799, 1.841, 19.633], [0.063, 2.994, 17.882], [10.069, 5.882, 23.129], [3.065, 4.508, 24.602], [8.323, 3.217, 24.225], [10.337, 8.27, 20.411], [4.821, 8.469, 24.223], [6.351, 5.664, 21.028], [1.321, 6.998, 22.836], [4.818, 1.753, 22.832], [4.82, 7.0, 22.834], [3.067, 9.758, 24.586], [8.213, 9.998, 19.104], [8.227, 8.746, 20.576], [9.905, 0.42, 21.074], [8.349, 6.893, 19.697], [6.132, 8.424, 20.455], [8.95, 1.87, 18.342], [10.068, 7.32, 24.652], [3.07, 5.881, 23.129], [2.936, 3.17, 20.474], [2.842, 1.547, 19.122], [4.826, 4.92, 19.008], [9.581, 3.224, 20.716], [6.568, 5.884, 23.126], [4.943, 10.133, 20.376], [10.073, 2.068, 24.645], [4.278, 7.279, 15.564], [8.32, 8.472, 24.224], [3.237, 5.773, 21.045], [8.324, 4.476, 22.646], [1.324, 1.752, 22.827], [1.315, 9.724, 22.638], [2.983, 0.422, 20.949], [6.572, 9.764, 24.595], [4.862, 1.416, 14.426], [4.825, 9.725, 22.64], [10.074, 4.51, 24.603], [8.205, 4.815, 20.452], [3.069, 2.064, 24.652], [3.843, 6.006, 12.177], [1.283, 7.844, 18.258], [4.815, 4.474, 22.646], [4.819, 3.217, 24.227], [9.541, 6.577, 17.105], [6.57, 4.511, 24.597], [4.709, 6.816, 20.145], [4.47, 8.835, 16.867], [10.303, 6.619, 18.992], [6.998, 3.168, 20.413], [8.318, 7.001, 22.835], [10.071, 0.633, 23.119], [6.569, 2.07, 24.648], [1.32, 8.468, 24.223], [6.569, 0.635, 23.12], [3.072, 7.318, 24.655], [10.069, 9.762, 24.594], [8.321, 1.752, 22.832], [4.348, 10.184, 18.449], [6.865, 7.715, 14.888], [1.322, 3.217, 24.225], [1.32, 4.473, 22.644], [7.236, 8.769, 15.409], [2.153, 6.667, 10.802], [3.098, 6.926, 11.722], [8.482, 0.111, 17.053], [3.41, 8.437, 20.531], [4.496, 9.765, 14.274], [5.014, 7.614, 13.49], [6.566, 8.771, 12.515], [1.334, 0.854, 15.46], [5.112, 0.4, 12.426], [4.887, 5.485, 16.809], [9.846, 1.884, 15.899], [4.579, 7.384, 18.184], [2.524, 9.552, 16.479], [1.853, 5.788, 15.342], [8.282, 9.426, 15.153], [6.45, 2.939, 12.969], [0.924, 2.251, 19.478], [2.345, 5.144, 16.183], [1.342, 6.4, 14.515], [8.854, 4.559, 18.428], [4.842, 0.318, 13.685]]}, "structure_after_r2SCAN": {"cell_angstrom": [10.5, 10.5, 30.0], "elements": "O O Si O O O O O O Si Si O Si Si Si O O O Si O O O Si O O O Si Si O O Si O O O Si O Si O O Si O O O O O Si O Si O Si Si O O Si Si Si O O O O O Si O O O O Si Si O O O O Hf Hf O Hf O O Hf O Hf O O Hf Hf O Hf O Hf O O O O O O Hf O O O O O Hf O Hf O O Hf Hf O O Hf O O O O O O O O O Hf O O O O Hf O O Hf Hf Hf O O Hf O Hf Hf O O O O O Hf O C O C Dy O O Dy O Dy O Dy O O O C O O O O O O C", "tags": "1000010001111101010001000001111010010001110111011001110010010001001010101112121211112221212222111111221111212121222121221211221211112222222211221111111111111111111111", "positions_angstrom": [[5.073, 4.157, 10.299], [2.27, 1.735, 8.535], [4.449, 5.534, 6.338], [8.019, 7.15, 5.345], [8.524, 3.012, 6.57], [0.072, 4.854, 10.646], [5.318, 6.712, 5.597], [0.569, 9.319, 8.785], [6.514, 10.289, 7.835], [2.95, 0.781, 9.673], [8.734, 2.141, 14.803], [5.91, 9.112, 9.984], [1.274, 8.535, 17.143], [1.574, 1.818, 11.894], [6.81, 8.898, 8.653], [1.786, 1.411, 16.781], [5.598, 1.404, 5.972], [8.344, 8.992, 9.258], [6.651, 0.181, 6.237], [6.735, 7.722, 7.543], [9.37, 0.597, 7.989], [2.777, 2.968, 11.939], [8.494, 4.187, 7.682], [1.124, 5.967, 8.461], [9.398, 8.479, 7.036], [2.342, 7.92, 7.314], [1.857, 1.486, 6.948], [9.812, 3.429, 10.331], [4.123, 1.782, 10.181], [6.889, 4.833, 16.372], [7.754, 1.945, 12.011], [7.057, 4.287, 8.383], [7.173, 1.73, 15.142], [2.818, 5.676, 6.244], [5.484, 4.293, 8.727], [0.004, 9.158, 16.368], [4.62, 2.615, 6.47], [8.17, 0.663, 5.8], [8.886, 5.684, 7.266], [6.425, 9.636, 11.453], [2.056, 0.542, 10.993], [6.522, 8.577, 16.067], [1.88, 10.378, 6.716], [8.874, 1.984, 13.21], [0.303, 2.343, 10.99], [1.445, 5.346, 9.915], [4.791, 5.529, 7.933], [5.829, 2.205, 14.26], [2.567, 4.198, 9.732], [1.972, 9.331, 7.949], [1.638, 6.504, 6.994], [8.329, 3.024, 10.933], [1.525, 9.534, 18.434], [8.422, 4.662, 16.606], [9.27, 1.555, 6.666], [6.573, 7.714, 5.923], [3.346, 7.88, 12.034], [0.367, 1.914, 6.389], [4.869, 4.063, 5.738], [7.452, 0.441, 11.426], [4.868, 2.918, 8.072], [9.285, 6.987, 6.384], [3.149, 9.836, 8.941], [9.129, 3.557, 15.527], [9.59, 3.572, 8.71], [6.321, 9.27, 5.451], [3.664, 3.324, 10.602], [9.541, 9.507, 8.292], [1.276, 1.332, 13.371], [3.066, 2.214, 6.15], [4.935, 3.321, 14.869], [0.346, 6.641, 5.992], [0.955, 3.228, 20.198], [8.32, 0.801, 19.862], [10.081, 4.892, 20.533], [2.938, -0.143, 22.68], [6.606, -0.272, 20.605], [8.188, 8.949, 22.202], [4.838, 2.966, 20.094], [6.437, 6.544, 24.215], [1.471, 8.504, 20.179], [0.778, 4.055, 18.338], [4.693, 1.103, 19.222], [-0.053, 2.286, 17.485], [9.938, 5.105, 22.692], [2.934, 3.731, 24.165], [8.191, 2.44, 23.788], [10.209, 7.552, 19.962], [4.689, 7.692, 23.786], [6.214, 4.907, 20.597], [1.189, 6.221, 22.399], [4.687, 0.976, 22.395], [4.688, 6.223, 22.397], [2.936, 8.981, 24.148], [8.094, 9.267, 18.684], [8.09, 8.012, 20.15], [9.779, -0.328, 20.639], [8.221, 6.158, 19.29], [6.002, 7.685, 20.033], [8.832, 1.17, 17.936], [9.936, 6.543, 24.214], [2.938, 5.104, 22.692], [2.832, 2.433, 20.038], [2.737, 0.819, 18.691], [4.7, 4.208, 18.577], [9.47, 2.493, 20.271], [6.437, 5.107, 22.689], [4.819, 9.403, 19.956], [9.942, 1.29, 24.208], [4.325, 6.64, 15.148], [8.188, 7.695, 23.786], [3.106, 5.013, 20.609], [8.193, 3.699, 22.209], [1.192, 0.975, 22.39], [1.184, 8.946, 22.201], [2.854, -0.324, 20.517], [6.44, 8.987, 24.158], [4.869, 0.803, 14.308], [4.693, 8.948, 22.202], [9.943, 3.733, 24.166], [8.087, 4.08, 20.029], [2.938, 1.287, 24.215], [3.697, 5.703, 11.979], [1.206, 7.091, 17.839], [4.684, 3.697, 22.209], [4.687, 2.44, 23.79], [9.402, 5.935, 16.728], [6.438, 3.734, 24.16], [4.583, 6.087, 19.721], [4.464, 8.172, 16.461], [10.191, 5.899, 18.594], [6.885, 2.433, 19.96], [8.187, 6.224, 22.397], [9.94, -0.144, 22.682], [6.438, 1.293, 24.211], [1.188, 7.69, 23.786], [6.438, -0.142, 22.683], [2.94, 6.541, 24.218], [9.937, 8.985, 24.157], [8.189, 0.975, 22.395], [4.239, 9.485, 18.027], [6.992, 6.973, 14.531], [1.191, 2.439, 23.788], [1.188, 3.695, 22.206], [7.289, 8.072, 15.025], [1.998, 6.623, 10.807], [3.034, 6.735, 11.626], [8.46, -0.614, 16.669], [3.279, 7.696, 20.084], [4.62, 9.143, 14.109], [5.176, 7.034, 13.173], [6.694, 8.349, 12.298], [1.281, 0.164, 15.109], [5.115, -0.116, 12.299], [4.794, 4.839, 16.429], [9.772, 1.135, 15.555], [4.528, 6.713, 17.772], [2.478, 8.804, 16.057], [1.79, 5.347, 14.908], [8.257, 8.81, 14.706], [6.38, 2.461, 12.745], [0.817, 1.511, 19.06], [2.259, 4.633, 15.709], [1.298, 6.029, 14.12], [8.766, 3.872, 18.039], [4.885, -0.267, 13.561]]}, "notes_on_the_results": {"known_limit": "Where our DFT code holds a lanthanide's 4f shell in the core, it uses pslibrary's PAW files with an added f projector. That projector was set by agreement with VASP, so a repeat in VASP isn't wholly independent. "}, "run_times": ["melt and quench of 2 cells with the learned potential PET-MAD, 64 runs (166 atoms): 3,417 to 6,874 s each on 4 vCPUs (AMD EPYC, Intel Xeon).", "r²SCAN relaxation in our DFT code, 124 runs (166 atoms): 164 to 922 s each on 16 vCPUs (AMD EPYC, Intel Xeon).", "HSE06 single point in our DFT code, 4 runs (166 atoms): 474 to 797 s each on 16 vCPUs (AMD EPYC, Intel Xeon)."]}